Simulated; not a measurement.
{"formula": "LaAu3F12", "space_group": "R-3c", "property": "refractive index and optical absorption", "method": {"name": "r²SCAN by independent particles, moved to HSE06's gap, without excitons, local fields, phonons or spin–orbit coupling", "program": "dft", "known_error": "In our tests on 54 crystals with direct gaps over 1.2 eV, it missed the refractive index measured below the gap by 3% on average, while Abbe numbers were about a quarter too high, and absorption near the edge was often only half the measured."}, "notes": ["If p, d or f levels of Au form a band edge, spin–orbit coupling mixes them, which can brighten a weak or forbidden transition, though not one that parity forbids. r²SCAN misplaces the f levels of La, so the transitions from or to them are unreliable.", "If this gap lies between the filled and the empty d levels of Au, excitations within that shell can absorb light far below it.", "The onsets share the error of HSE06's gap. In our one test on a compound with trivalent Cu, Ag or Au, the mixed-valent AgO, HSE06's gap was a few tenths of an eV narrower than the measured one, though it often overstates other metals' gaps between d levels.", "The remaining notes are on the crystal's structure and ground state.", "In our tests on compounds of Rh, Ir, Pd, Pt or Au with oxygen or a halogen, the gap in r²SCAN was typically 30 to 50% narrower than HSE06's, which may itself be too wide.", "With spin–orbit coupling a gap in r²SCAN is usually too narrow, so it needn't be nearer the real one than the gap without."], "caution": "Some of these results are doubtful; see the notes after them.", "structure": {"cell": {"a": 10.627, "c": 16.326}, "sites": [["La", "6a", 0, 0, 0.25], ["Au", "18e", 0.412, 0, 0.25], ["F", "18e", 0.2284, 0, 0.25], ["F", "18e", 0.5913, 0, 0.25], ["F", "36f", 0.0143, 0.1628, 0.8612]], "relaxed_in": "r²SCAN", "starting_structure": "a measured one from the Crystallography Open Database"}, "values": {"refractive_index_at_long_wavelengths": 1.63, "electronic_permittivity": 2.67, "refractive_index_at_589_nm": 1.66, "refractive_index_at_589_nm_by_polarisation": {"across c": 1.71, "along c": 1.55}, "birefringence_at_long_wavelengths": 0.146, "birefringence_at_589_nm": 0.158, "abbe_number": 41, "onset_of_direct_absorption_at_1_per_μm_eV": 4.64, "onset_above_band_gap_eV": 0.12, "onset_of_direct_absorption_at_10_per_μm_eV": 6.17, "direct_absorption_at_589_nm_per_μm": 0, "efficiency_of_an_ideal_solar_cell_0.5_μm_thick_by_direct_absorption_percent": 0.0}, "ground_state": {"method": "r²SCAN", "program": "dft", "energy_above_hull_meV_per_atom": 0, "magnetic_order": "none"}, "notes_on_the_results": {"notes": ["Every transition is moved up by 1.70 eV, which makes the least direct gap 4.52 eV, as in HSE06. That is also its band gap.", "The transition across r²SCAN's least direct gap, at Γ, is forbidden or nearly so: its Kane energy 2|p|²/m is under 0.01 eV. The first transition at that point whose mean Kane energy is 1 eV or more lies 2.33 eV higher.", "The polarisations' onsets lie close together: their spread, from where one reaches 1 per μm to where all do, is 0.04 eV.", "Up to 12 eV, the mean ε₂, smoothed, has peaks of 0.34 at 4.9 eV, 0.49 at 6.2 eV, 2.0 at 6.9 eV and 7.3 at 8.1 eV.", "Spin–orbit coupling, which is left out, narrows the least direct gap by 0.12 eV, and may move the onsets by as much.", "In hindsight, the test on AgO probably shows no error of HSE06's.", "The remaining notes are on the crystal's structure and ground state.", "The ground state's band edges weren't searched for again with spin–orbit coupling, so its gap with that may be too wide."]}, "run_times": {"this_property": ["HSE06 single point with band energies (32 atoms, 3×3×3 k-mesh, bands at 5 k-points): 66 s on 16 vCPUs (AMD EPYC).", "r²SCAN single point with independent-particle optics, 2 runs (32 atoms, 50 k-points): 42 s (1 k-point for the optics, 78 empty bands) and 19 min (132 empty bands) on 4 vCPUs (AMD EPYC).", "Together these used 95 vCPU-minutes."]}}